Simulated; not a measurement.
{"material": "amorphous Sb₅Se₄₈Te₄₇", "nominal_atomic_percent": {"Sb": 5.0, "Se": 48.0, "Te": 47.0}, "how_its_cells_were_made": "A learned potential (a NEP) cooled 6 melts of about 99 atoms (starting temperature 1200 K) at 0.7 K/ps, under 0.3 GPa, and another, PET-MAD, annealed them. VASP, in r²SCAN+rVV10 without spin, then relaxed each glass's atoms and volume at 0 K. The melts were cooled under a load, which was chosen to bring six trial glasses near their measured densities. So fast a quench leaves more disorder than a real glass has, and the composition may really crystallise or unmix.", "cell": "Number 2 of 6. One cell's values scatter about the glass's.", "atoms_in_the_cell": {"Sb": 6, "Se": 48, "Te": 47}, "structure": {"method": "A learned potential's quench, last relaxed in r²SCAN+rVV10 by our DFT code.", "cubic_cell_side_angstrom": 14.973, "positions_angstrom": {"Sb": [[12.13, 6.58, 12.74], [9.0, 9.38, 0.01], [3.41, 9.75, 9.88], [2.82, 0.98, 9.86], [7.04, 9.07, 11.51], [14.42, 2.35, 3.7]], "Se": [[3.96, 2.98, 11.27], [11.11, 6.68, 7.35], [12.59, 12.2, 3.07], [3.56, 8.4, 3.36], [7.04, 13.36, 5.4], [14.51, 6.77, 13.76], [12.68, 3.27, 11.92], [12.01, 8.17, 4.09], [2.16, 3.59, 7.71], [5.7, 10.95, 10.39], [3.16, 8.65, 12.25], [11.49, 2.13, 0.38], [6.96, 10.42, 13.68], [2.25, 14.01, 7.54], [10.34, 12.59, 13.24], [7.75, 8.76, 2.19], [1.81, 0.8, 0.55], [5.02, 7.33, 11.66], [8.46, 3.16, 8.12], [5.86, 9.93, 6.27], [1.63, 11.61, 10.53], [11.58, 9.22, 12.73], [8.73, 7.02, 7.33], [14.65, 12.11, 4.24], [0.47, 9.86, 3.74], [9.42, 4.62, 4.98], [11.77, 10.16, 5.39], [1.48, 4.53, 0.88], [9.4, 1.31, 12.42], [13.61, 13.16, 8.69], [7.21, 4.47, 11.48], [1.11, 11.98, 14.31], [9.84, 11.53, 1.17], [11.48, 7.96, 9.29], [10.99, 13.36, 11.15], [6.53, 3.16, 9.44], [5.04, 3.03, 0.04], [9.24, 12.81, 9.68], [8.58, 8.11, 5.22], [6.52, 14.13, 13.73], [6.5, 2.16, 3.57], [7.0, 2.92, 1.32], [11.01, 5.86, 0.31], [4.5, 14.14, 10.71], [11.47, 1.41, 4.16], [0.91, 0.24, 11.88], [9.25, 14.48, 2.68], [0.37, 1.33, 5.9]], "Te": [[0.23, 9.21, 1.34], [9.23, 5.73, 10.66], [13.29, 4.92, 4.35], [10.83, 3.5, 10.04], [2.41, 14.16, 13.53], [12.56, 10.52, 8.93], [14.79, 2.49, 8.22], [0.81, 7.56, 9.04], [6.88, 6.27, 14.27], [9.18, 10.5, 5.67], [0.99, 14.18, 2.36], [5.32, 6.31, 3.93], [13.05, 13.95, 1.2], [6.52, 0.63, 11.54], [4.36, 11.67, 1.03], [4.06, 11.72, 7.07], [7.42, 12.75, 1.99], [13.63, 12.49, 13.84], [4.29, 5.49, 0.02], [13.63, 6.08, 10.0], [5.7, 7.93, 7.81], [11.47, 0.68, 8.09], [13.69, 5.66, 1.07], [11.58, 13.56, 6.3], [13.65, 10.09, 11.46], [4.68, 1.2, 7.34], [3.49, 14.26, 4.02], [7.89, 6.22, 1.83], [8.8, 0.37, 8.96], [0.82, 11.99, 8.11], [14.0, 3.0, 0.2], [6.85, 4.07, 5.24], [5.18, 14.64, 1.82], [9.29, 0.01, 5.18], [12.3, 8.73, 1.66], [9.91, 3.64, 14.01], [14.76, 8.18, 6.58], [3.94, 11.47, 3.92], [10.33, 3.36, 2.98], [8.94, 14.69, 14.29], [0.12, 3.87, 11.07], [6.19, 13.89, 7.74], [3.5, 8.9, 0.87], [0.77, 6.15, 4.93], [3.93, 6.37, 6.34], [2.9, 4.83, 9.8], [2.03, 3.47, 3.14]]}}, "density": {"method": "The volume that VASP's r²SCAN+rVV10 gave after the learned potential's quench.", "known_error": "It was about 4% under the measured density in 32 chalcogenide glasses and films.", "g_per_cm3": 5.2}, "thermal_conductivity": {"method": "Calculated by the harmonic theory of Allen and Feldman, in r²SCAN+rVV10 without spin, by our plane-wave PAW DFT code. That relaxed the cell's atoms again at its volume, to 0.003 eV/Å, and found its force constants by perturbation theory, at 300 eV and Γ. They were interpolated to 4×4×4 wavevectors, with the long-ranged forces of the Born charges. A mode's diffusivity sums its couplings to the others by the heat flux, and we gave that sum's delta function a Gaussian's standard deviation of 0.29 meV, which is four spacings of the lower half of the modes. The modes have Bose–Einstein statistics, and the structure is frozen at every temperature. Anharmonicity, the long free paths of sound waves, any electrons' heat and a film's interfaces are left out.", "known_error": "It usually reads low, and it failed its check on changes. For about 35 chalcogenide glasses and films at room temperature, it gave a median of about 0.75 of the measured value, and 0.6 to 1.15 for eight in ten. Most bulk selenides read about 0.7, as did Ge₂Sb₂Te₅, the best-measured film, while one laboratory's films and two Te-rich glasses mostly read high. It followed the changes among bulk Ge–Ga–Se glasses, but among like tellurides it did worse than assuming none. Other temperatures are unchecked, and many such glasses soften or crystallise below 600 K.", "cautions": ["Some of these results are doubtful; see the notes after them."], "at_300_k_w_per_m_k": 0.147, "along_x_y_and_z_at_300_k_w_per_m_k": [0.155, 0.141, 0.143], "by_temperature_w_per_m_k": {"100 K": 0.138, "150 K": 0.143, "200 K": 0.145, "250 K": 0.146, "300 K": 0.147, "400 K": 0.147, "500 K": 0.147, "600 K": 0.147}, "notes_on_the_results": {"cautions": ["In this cell, some interpolated modes away from Γ are imaginary, and are left out."]}}, "dielectric_response": {"method": "Perturbation theory in r²SCAN+rVV10 by our DFT code, on one shifted k-point, with the ions' part from the harmonic modes at Γ. One soft mode can dominate that part in a cell.", "known_error": "These weren't checked against measurements, and defect levels in a quenched cell's gap can inflate them. In 99 chalcogenide cells the electronic constant was a median 6% above that of a method in VASP, and the static one 9%. In this cell, the program warned that the k-points may be too few for this response.", "electronic_dielectric_constant": 15.6, "static_dielectric_constant": 39.1, "mean_born_charges_e": {"Sb": 3.4, "Se": -1.11, "Te": 0.7}}, "run_times": ["r²SCAN+rVV10 relaxation, perturbation theory with a field and Allen–Feldman sums in our DFT code (101 atoms): 3,445 s on 16 vCPUs (AMD EPYC)."]}